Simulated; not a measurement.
{"formula": "Ba13Sn8Si6As22", "space_group": "I-42m", "property": "point defect", "of": {"defect": "Si vacancy", "site": ["Si", "4d", 0, 0.5, 0.25]}, "method": {"name": "HSE06 supercell at one k-point, with the atoms held where r²SCAN+rVV10 left them after a search in PBEsol, and corrected for its size", "program": "VASP 6.6.1, with our DFT code for the band gap and the permittivities, and pydefect 0.10.1 for the correction"}, "notes": ["At a charge of −2 or above, the vacancy's holes can bond the anions around it in many ways. So further starting structures brought those anions together, or moved one towards the empty site. The most promising new structures, if any, were also relaxed in r²SCAN+rVV10, and count where it finds them clearly lower. A still lower one isn't ruled out."], "caution": "Some of these results are doubtful; see the notes after them.", "values": {"host_band_gap_eV": 1.18, "stable_charges": null, "transition_levels": [{"charges": "+2/+1", "above_valence_band_eV": null, "below_conduction_band_eV": null}, {"charges": "+1/-2", "above_valence_band_eV": null, "below_conduction_band_eV": null}, {"charges": "-2/-4", "above_valence_band_eV": null, "below_conduction_band_eV": null}]}, "structure": {"cell": {"a": 14.488, "c": 13.624}, "sites": [["Ba", "2a", 0, 0, 0], ["Ba", "8i", 0.1675, 0.1675, 0.326], ["Ba", "16j", 0.1255, 0.367, 0.5844], ["Sn", "16j", 0.0497, 0.2279, 0.8334], ["Si", "4d", 0, 0.5, 0.25], ["Si", "8i", 0.0846, 0.0846, 0.5994], ["As", "4e", 0, 0, 0.2844], ["As", "8g", 0.1868, 0, 0.5], ["As", "8i", 0.1695, 0.1695, 0.9738], ["As", "8i", 0.1791, 0.1791, 0.6981], ["As", "16j", 0.0922, 0.3982, 0.3444]], "relaxed_in": "r²SCAN+rVV10", "starting_structure": "a measured one from the Crystallography Open Database"}, "ground_state": {"method": "r²SCAN+rVV10", "program": "our DFT code", "energy_above_hull_meV_per_atom": 0, "magnetic_order": "none"}, "notes_on_the_results": {"notes": ["Charges from +2 to −4 were calculated, in a supercell of 49 atoms whose images lie 12.3 Å apart. There, at one mean-value k-point, away from Γ, VASP relaxed 40 defect structures with PBEsol, and then, with r²SCAN+rVV10, the best at each charge that the defect held. A relaxation stops, often at its first step in the second functional, once it is predicted to gain under 4 meV more in the first or 8 meV in the second, and that gain is counted. One that runs out of steps may have up to 50 meV left. The size correction (after Kumagai and Oba) uses a static permittivity taken as 20 to 23 by axis. In our DFT code's perturbation theory with r²SCAN a polar vibration is too near zero in frequency to fix the permittivity, and that vibration is taken as real and very soft. Of two sites it is on the one that is lowest at a charge of −4, by 1.08 eV in PBEsol. Its other charges were started only there, and on another site its levels may differ.", "VASP then ran HSE06 on six of the defect's structures and on the perfect cell, with the atoms held. Those are the states that were stable in r²SCAN or might become so, and the hybrid hasn't tested any other charge. The valence-band top is the perfect cell's highest level, moved by r²SCAN's step from its k-point to the true top, and the gap of 1.2 eV is HSE06's by our DFT code. These values leave out spin–orbit coupling, which narrows the ground state's gap by 0.02 eV.", "As the Fermi level rises through the gap, the defect's charge seems to go from +2 to +1, then −2, then −4. (+2/+1) isn't settled, and came out 0.46 eV above the valence-band top and 0.72 eV below the conduction-band bottom. (+1/−2) isn't settled, and came out 0.77 eV above the valence-band top and 0.41 eV below the conduction-band bottom. It takes more than one electron at once (negative U), and there the charge 0 lies 0.01 eV higher and −1 lies 0.26 eV higher. (−2/−4) isn't settled: at a charge of −3, its hole might trap itself in so polar a crystal, and no distortion that would trap it was calculated. Whatever that state's energy, the charges −2 and −4 cross 0.82 eV above the valence-band top and 0.35 eV below the conduction-band bottom. The charge of −2 may not be stable at all, since the state at a charge of −3 may lie lower.", "Counting from the valence-band top, the study from r²SCAN+rVV10's energies, in the same gap, has (+2/+1) at 0.39 eV; (+1/−2) at 0.72 eV; (−2/−4) unsettled at 0.76 eV.", "At a charge of −4, its 4 nearest As (at first 2.37 Å away) move about 0.25 Å outwards. At a charge of −2, its 4 nearest As (at first 2.37 Å away) move by up to 0.3 Å outwards and 0.4 Å inwards, and two As have formed a bond of 2.58 Å. At a charge of +1, with one unpaired electron and 49% of the atoms' spin on one Sn, one As atom nearby moves 2.1 Å, into the empty site, and then has 3 As at 2.48 Å. At a charge of +2, one As atom nearby moves 2.1 Å, into the empty site, and then has 3 As at 2.48 Å.", "At a charge of +1 and +2 it has in effect become As on Si's site beside a vacancy of As. No barrier to that change was calculated, so a plain vacancy may persist, with other levels. Only the nearest neighbours are listed, so longer bonds may be left out.", "The remaining notes are on the crystal's structure and ground state.", "At its size, the gap in r²SCAN+rVV10 is typically 20 to 40% too narrow, by our tests, and can be under half the real one."], "on_the_method": {"known_error": "This sort of defect wasn't checked systematically, but donors' levels deeper than 0.1 eV were 0.3 eV from measured ones on average, and anion vacancies' 0.5 eV."}}, "run_times": {"this_property": ["Our DFT code, r²SCAN single point (49 atoms, 2×2×2 k-mesh): 42 s on 4 vCPUs (AMD EPYC).", "Our DFT code, r²SCAN single point (49 atoms, 3×3×3 k-mesh): 23 s on 16 vCPUs (AMD EPYC).", "Our DFT code, r²SCAN single point with band energies, 4 runs (49 atoms): from 41 s (3×3×3 k-mesh, bands at 4 k-points) to 87 s (2×2×2 k-mesh, bands at 30 k-points) on 16 vCPUs, summing to 4.3 min.", "Our DFT code, HSE06 single point with band energies (49 atoms, 4 k-points, bands at 1 k-point): 15 min on 32 vCPUs (Intel Xeon).", "Our DFT code, r²SCAN DFPT Γ-point phonons, permittivity and Born charges with their ground state (49 atoms, 3×3×3 k-mesh, further k-points of its own for the field's response): 40 min on 16 vCPUs (Intel Xeon).", "Our DFT code, r²SCAN DFPT Γ-point phonons with their ground state (49 atoms, 4×4×4 k-mesh): 44 min on 16 vCPUs (Intel Xeon).", "pydefect, finite-size charge corrections, 42 runs: 2 to 4 s each on 4 vCPUs, summing to 1.7 min.", "Its runs, timed or not, include those on the perfect crystal, and the semilocal search for the defect's structures."]}}